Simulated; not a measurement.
{"formula": "HfRh3", "space_group": "Pm-3m", "property": "relaxed structure and ground state", "method": {"name": "vdW-DF-cx", "program": "VASP 6.6.1", "in_general": "The crystal is relaxed with density functional theory in VASP, a plane-wave PAW code, using vdW-DF-cx, a nonlocal van der Waals functional, with spin. DFT starts from a learned potential's guess (PET-MAD or PET-OMat) where that lies near the starting structure, and from the starting structure too where the guess goes far. A few collinear magnetic orders are tried wherever a moment survives, and the relaxation keeps the starting symmetry unless such an order lowers it. All this is at 0 K, for perfectly ordered crystals, without zero-point energy, spin–orbit coupling or a Hubbard U. VASP gives the energies, forces and stresses, and our own optimiser moves the atoms and the cell, with the stress corrected for the finite cutoff."}, "structure": {"cell": {"a": 3.898}, "sites": [["Hf", "1a", 0, 0, 0], ["Rh", "3c", 0, 0.5, 0.5]], "relaxed_in": "vdW-DF-cx", "starting_structure": "a measured one from the Crystallography Open Database", "before_relaxation": {"space_group": "Pm-3m", "cell": {"a": 3.911}, "sites": [["Hf", "1a", 0, 0, 0], ["Rh", "3c", 0, 0.5, 0.5]]}}, "values": {"volume_Å3_per_atom": 14.81, "density_g_per_cm3": 13.66, "formation_energy_eV_per_atom": -0.751, "band_gap_eV": 0.0, "magnetic_order": "none"}, "measured": ["Measured at an unlisted temperature: a = 3.911 Å (Transactions of the American Institute of Mining, Metallurgical and Petroleum Engineers 215, 976, 1959; COD 1537856). The relaxed volume is 1.0% smaller."], "notes_on_the_results": {"notes": ["Relaxed HfRh₃: space group Pm-3m, 4 atoms in the primitive cell, 14.81 Å³ per atom, 13.66 g/cm³", "Neighbours: Hf has 12 Rh at 2.76 Å [cuboctahedron]. Rh has 4 Hf at 2.76 Å and 8 Rh at 2.76 Å [cuboctahedron]. The shortest Hf–Hf distance is 3.90 Å.", "Formation energy: −0.751 eV per atom, from hcp Hf (space group P6_3/mmc) and fcc Rh (space group Fm-3m).", "Magnetism: no moments. No lower state came from starting with parallel spins.", "Band gap (vdW-DF-cx): none, so it is a metal. The density of states at the Fermi level, averaged over about 0.1 eV, is 0.85 per eV per atom."]}, "run_times": {"this_calculation": ["VASP, vdW-DF-cx single point, 3 runs (4 atoms, light settings): from 17 s (5×5×5 k-mesh, spin-polarised) to 35 s (500 k-points) on 16 vCPUs, summing to 79 s.", "The learned potential PET-OMat, finite-difference Hessian to precondition DFT's relaxation, 2 runs (4 atoms): 7 to 8 s each on 4 vCPUs (AMD EPYC).", "VASP, vdW-DF-cx relaxation, 2 runs (4 atoms, 3 steps): 51 s (500 k-points) and 94 s (2,048 k-points) on 16 vCPUs (AMD EPYC).", "VASP, vdW-DF-cx single point with band energies (4 atoms, 686 k-points, bands at 85 k-points): 31 s on 16 vCPUs (AMD EPYC).", "Together these used 69 vCPU-minutes."]}}